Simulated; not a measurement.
{"formula": "La2ScPd4Al3", "space_group": "P-4m2", "property": "electric field gradients and quadrupole couplings", "method": {"name": "r²SCAN", "program": "our DFT code", "known_error": "In our tests on 74 crystals, 83 quadrupole couplings of various elements lay typically 10% from the measured ones, and within 25% four times in five, though small ones can be far off."}, "notes": ["The gradients are for atoms at rest. Vzz is the tensor's principal value of largest size. A coupling is the size of eQVzz/h, for the isotope's tabulated quadrupole moment Q (Stone, IAEA, INDC(NDS)-0833, 2021). A site's number counts its element's sites in the structure's order."], "caution": "Some of these results are doubtful; see the notes after them.", "structure": {"cell": {"a": 4.398, "c": 10.587}, "sites": [["La", "2g", 0, 0.5, 0.2627], ["Sc", "1a", 0, 0, 0], ["Pd", "1c", 0.5, 0.5, 0.5], ["Pd", "1d", 0, 0, 0.5], ["Pd", "2g", 0, 0.5, 0.8559], ["Al", "1b", 0.5, 0.5, 0], ["Al", "2g", 0, 0.5, 0.6161]], "relaxed_in": "r²SCAN", "starting_structure": "a calculated one from the Alexandria database"}, "values": {"sites": {"La": {"Vzz_1e21_V_per_m2": 4.98, "asymmetry": 0.92, "isotope": "139La", "quadrupole_coupling_size_MHz": 24.8, "highest_NQR_line_MHz": 4.84}, "Sc": {"Vzz_1e21_V_per_m2": 4.17, "asymmetry": 0.0, "isotope": "45Sc", "quadrupole_coupling_size_MHz": 22.2, "highest_NQR_line_MHz": 4.75}, "Pd1": {"Vzz_1e21_V_per_m2": 5.35, "asymmetry": 0.0, "isotope": "105Pd", "quadrupole_coupling_size_MHz": 85.4, "highest_NQR_line_MHz": 25.6}, "Pd2": {"Vzz_1e21_V_per_m2": 3.83, "asymmetry": 0.0, "isotope": "105Pd", "quadrupole_coupling_size_MHz": 61.1, "highest_NQR_line_MHz": 18.3}, "Pd3": {"Vzz_1e21_V_per_m2": 15.0, "asymmetry": 0.31, "isotope": "105Pd", "quadrupole_coupling_size_MHz": 239, "highest_NQR_line_MHz": 70.6}, "Al1": {"Vzz_1e21_V_per_m2": 0.57, "asymmetry": 0.0, "Vzz_axis": "along c", "isotope": "27Al", "quadrupole_coupling_size_MHz": 2.03, "highest_NQR_line_MHz": 0.61}, "Al2": {"Vzz_1e21_V_per_m2": -0.56, "asymmetry": 0.47, "Vzz_axis": "along c (towards a neighbouring Pd)", "isotope": "27Al", "quadrupole_coupling_size_MHz": 2.0, "highest_NQR_line_MHz": 0.577}}}, "ground_state": {"method": "r²SCAN", "program": "our DFT code", "energy_above_hull_meV_per_atom": 31, "magnetic_order": "none"}, "notes_on_the_results": {"notes": ["By Löwdin's projections, Al1's p orbital along the axis of Vzz holds 0.80 electrons, and the two across it 0.87 each on average; Al2's p orbital along the axis of Vzz holds 0.79 electrons, and the two across it 0.74 each on average. These counts move charge from anions to cations, so they compare only between sites with like neighbours, and to about 0.03 electron. In our tests an imbalance of under 0.2 electron followed the gradient poorly.", "The gradient at Pd1, Pd2 and Pd3 is what is left of large parts that cancel. In our repeats of gradients over 0.3 × 10²¹ V/m² that passed our other checks, our DFT code's and VASP's sizes differed by over a quarter at 3 of 36 sites of Pd and 12 of 55 of Pt.", "At La, Sc, Pd1, Pd2 and Pd3, a coarser mesh of k-points may change the gradient by up to a quarter, or by 0.04 × 10²¹ V/m² where it is small.", "Where the asymmetry is near 1, Vzz's sign and axis say little."]}, "run_times": {"this_property": ["Our DFT code, r²SCAN single point with electric field gradients, 2 runs (10 atoms): 17 s (968 k-points) and 31 s (1,960 k-points) on 16 vCPUs (AMD EPYC).", "Our DFT code, r²SCAN single point (10 atoms, 432 k-points): 39 s on 4 vCPUs (AMD EPYC).", "Together these used 15 vCPU-minutes."]}}